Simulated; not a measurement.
{"formula": "Zr5In2C3", "space_group": "R-3m", "property": "relaxed structure and formation energy", "method": {"name": "r²SCAN", "program": "dft", "known_error": "On alloys and other crystals with few anions or none in our tests, it missed measured formation enthalpies by 0.05 eV per atom and volumes by 1.5% on average. Its competing phases and elements may have used any of our builds. Put on one zero, their energies agreed within 0.13 meV per atom in nine of ten, but about one magnetic run in fifty ended in another state."}, "notes": ["A learned potential took the relaxation's first steps, and DFT finished it. No distortion of lower symmetry was looked for, except any that an order of spins or orbitals brings, so the crystal may be unstable against one.", "The hull is built from a list of measured and predicted phases of these elements, in the same method. Most of those were relaxed by a learned potential and then loosely by DFT, which in a few left the potential's cell as it was.", "In our tests the cohesive energies of 22 transition metals missed by 0.4 eV per atom on average, and a compound carries its elements' errors in proportion.", "The states at the Fermi level are averaged over about 0.1 eV.", "A label such as Zr1 counts that element's sites, in the structure's order.", "The formation energy is relative to ω-Zr (lower in r²SCAN than its usual form), tetragonal In and graphite.", "Our list of phases has no other structure of this formula, so none was compared."], "values": {"formation_energy_eV_per_atom": -0.883, "energy_above_hull_meV_per_atom": 0, "cohesive_energy_eV_per_atom": 6.49, "band_gap_eV": 0.0, "states_at_fermi_level_per_eV_per_atom": 0.24, "unenhanced_sommerfeld_coefficient_mJ_per_K2_per_mol_of_atoms": 0.58, "density_g_per_cm3": 6.91, "volume_Å3_per_atom": 17.34, "magnetic_order": "none", "dimensions_of_bonding": 3, "is_polar": false, "nearest_neighbours_Å": {"Zr–C": 2.26, "Zr–In": 3.17}, "neighbours": {"Zr1": "6 C at 2.40 Å and 12 Zr (6 at 3.22 and 6 at 3.36 Å) [ZrC₆ octahedron]", "Zr2": "3 C at 2.30 Å, 9 Zr (3 at 3.15 and 6 at 3.36 Å) and 3 In at 3.17 Å", "Zr3": "3 C at 2.26 Å, 3 In at 3.19 Å and 9 Zr (3 at 3.22 and 6 at 3.36 Å)", "In": "6 Zr (3 at 3.17 and 3 at 3.19 Å) and 6 In at 3.36 Å [anticuboctahedron]", "C1": "6 Zr at 2.30 Å [CZr₆ octahedron, angles 86 to 94°]", "C2": "6 Zr (3 at 2.26 and 3 at 2.40 Å) [CZr₆ octahedron, angles 87 to 96°]"}, "lowest_mixture_of_other_formulas": [{"formula": "Zr3InC2", "space_group": "P6_3/mmc", "share_of_atoms": 0.6, "formation_energy_eV_per_atom": -0.916, "structure_is_from": "Alexandria"}, {"formula": "Zr2InC", "space_group": "P6_3/mmc", "share_of_atoms": 0.4, "formation_energy_eV_per_atom": -0.832, "structure_is_from": "the Materials Project"}], "energy_above_that_mixture_meV_per_atom": 0}, "structure": {"cell": {"a": 3.364, "c": 53.093}, "sites": [["Zr", "3a", 0, 0, 0], ["Zr", "6c", 0, 0, 0.1901], ["Zr", "6c", 0, 0, 0.2849], ["In", "6c", 0, 0, 0.096], ["C", "3b", 0, 0, 0.5], ["C", "6c", 0, 0, 0.36]], "relaxed_in": "r²SCAN", "before_relaxation": {"source": "a calculated one, made by putting other elements into a structure from the Materials Project or the Crystallography Open Database and relaxing it with the learned potential PET-OMat", "space_group": "R-3m", "cell": {"a": 3.363, "c": 53.374}, "sites": [["Zr", "3a", 0, 0, 0], ["Zr", "6c", 0, 0, 0.1899], ["Zr", "6c", 0, 0, 0.2851], ["In", "6c", 0, 0, 0.096], ["C", "3b", 0, 0, 0.5], ["C", "6c", 0, 0, 0.3598]]}}, "notes_on_the_results": {"notes": ["Through its 6 C, Zr1 shares edges with 12 Zr, and corners with 6 Zr (Zr–C–Zr 175°). Through their 3 C, Zr2 and Zr3 each share edges with 3 Zr, and corners with 9 Zr (Zr–C–Zr 94 to 180°). That count leaves out In.", "No lower state came from starting with parallel spins."]}, "run_times": {"relaxation_and_ground_state": ["r²SCAN single point, 5 runs (10 atoms): from 4 s (256 k-points, light settings) to 17 s (529 k-points) on 4 vCPUs, summing to 50 s.", "r²SCAN relaxation (10 atoms, 242 k-points, 5 steps): 8 s on 16 vCPUs (Intel Xeon).", "r²SCAN single point with band energies (10 atoms, 361 k-points, bands at 148 k-points): 13 s on 16 vCPUs (Intel Xeon).", "Together these used 8.9 vCPU-minutes."]}}